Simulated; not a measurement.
{"property": "core-level binding energies and their shifts (XPS)", "surface": "hydroxylated monoclinic HfO₂(-111), with 2.3 terminal OH and 2.3 bridging OH per nm²", "species": "NH (imidogen), adsorbed whole. Its N is bonded to 2 Hf and 1 O of the surface.", "structure_from": "r²SCAN+rVV10 in our DFT code relaxed it, after a search with a learned potential. It's the lowest structure found in which the adsorbate stays whole, and its reactions, which may lead lower, weren't searched for. In that functional it lies at -2.07 eV from the clean slab and the free adsorbate.", "series": ["Core levels after adsorption of NHx on hydroxylated monoclinic HfO₂(-111), with 2.3 terminal OH and 2.3 bridging OH per nm², changing the number of H", "Core levels after adsorption of NH on hydroxylated crystalline oxides, changing the oxide", "Core levels after adsorption of NH on the metals, nitrides and oxides that meet in selective deposition, changing the surface", "Core levels after adsorption of NH on monoclinic HfO₂(-111), changing how the surface is ended"], "slab": "The slab was cut from the bulk crystal, with 3 trilayers, of which the lowest is held. Water was split on it, at places that were sought with the learned potential PET-MAD and ranked in r²SCAN+rVV10. Its back has the same ending, which is held too. Here its cell has 13 H, 78 O, 36 Hf and N in all, on 1.31 nm², which makes 0.76 of the added species per nm². A terminal OH can lean over to bridge two Hf at almost no change of energy, so an adsorbate can move it. On the like face of ZrO₂ every OH is bridging.", "definition": "A binding energy is the energy that takes one electron out of that atom's core shell, with the other electrons relaxed and the nuclei held, as in the main line of an X-ray photoelectron spectrum (XPS). It counts from the clean face's vacuum level, with the substrate's own lines held where they are on the clean face, as spectra are aligned in practice. A measured spectrum counts from the sample's Fermi level, and so lies several eV lower, so it's the distances between the lines here, the substrate's included, that compare with one. A shift is this line less the other, so that a positive one is a higher binding energy. Its initial-state part is the change in the depth of the shell's Kohn–Sham level without a hole, and its final-state part is the rest, which is negative where the hole is better screened. Satellites, multiplets and vibrations are left out.", "method": "Plane-wave PAW DFT in VASP 6.6.1, in r²SCAN, HSE06 and PBEsol, all on that one structure, with a cutoff of 450 eV, real-space projectors, Gaussian smearing of 0.05 eV, the Γ point, and the Coulomb kernel cut off across the vacuum. The PAW files are H, O, Hf_sv_GW and N_GW. Each energy is the difference of two self-consistent total energies, with and without the hole (ΔSCF). The hole is spherical and has no spin, and the rest of the core is frozen. The runs have no spin. The electron leaves the slab. Our own classical correction turns the thin slab, with a hole in every cell, into a thick solid with one hole. It treats the hole as a charge in a layered dielectric (after Komsa and Pasquarello, Phys. Rev. Lett. 110, 095505, 2013), whose permittivity is the slab's own answer to a field in r²SCAN. With a hole the bands' fillings are held, with few or no empty bands, so VASP's warnings of too few bands and of their order are expected. The energy is minimised until a step gains under 3 meV, or for at most 16 steps (twice, if those still gain over 30), in PBEsol from the ground state's orbitals, and then in each other functional from the last one's. That aims at the state which grows out of the ground state, though where the hole pulls an empty level down, electrons can drift into it. Charges are Bader's, from critic2, and count the hole's own. They're only a rough guide to a shift, since a hole makes its atom's basin swell, and the border between two atoms of one element moves easily. So a species' gain of Bader electrons overstates what the hole draws from the slab, most of all where its atom is bonded to the surface. A bond here is a distance within about 0.4 Å of the sum of two covalent radii.", "scale": "The calculation gives only differences, so each functional is made to match one measured line of each element, which no shift depends on: N 1s at 405.52 eV in NH3 gas (as given by Jana and Herbert, 2023); Hf 4f7/2 at 14.2 eV from the Fermi level in hafnium (as given by the X-Ray Data Booklet), with HSE06 made to match r²SCAN on HfCl4 gas instead; O 1s at 539.9 eV in H2O gas (as given by Ozaki et al., 2016). ", "known_errors": "Our lab check was on OH, water and small molecules on oxides, half of them on TiO₂. r²SCAN missed 14 measured shifts between two lines of one element in one sample by 0.30 eV on average, or 11% of their mean size (HSE06 by 0.31 eV and PBEsol by 0.29 eV), and by 1.1 at most, and had the right sign in 14 of the 14 of 0.2 eV or more. It missed 4 distances between lines of unlike elements by 0.34 eV on average, or 0.16% (HSE06 by 0.26 eV and PBEsol by 0.53 eV), and by 0.5 at most. That met our own marks. It had no case like this one, with such a species on this sort of substrate, so these values' errors may be larger. A transition metal's own line in a compound is less sure: r²SCAN missed 6 measured shifts of Ti, Cr, Fe and Co between gases by 0.45 eV on average, or 18% (HSE06 by 0.30 eV). The scale of Hf is set in a metallic crystal, and carries over to other materials less well. On such scales r²SCAN's binding energies of gases were off from measurements by -0.1 to +0.1 eV for Sn, -1.2 to -0.3 eV for Ti, -1.1 to -0.3 eV for Cr, +0.3 to +0.4 eV for Fe and +0.2 to +0.9 eV for Co (at most 0.3%), and no other element was tested. A distance between such a line and another element's has that error too, and shifts between like compounds should be surer. On the molecules by which we chose the PAW files, r²SCAN's shifts differed on average from those of all-electron PySCF, whose whole core relaxes, by 0.04 eV for N (1%; 8 molecules; 0.02 eV in the final-state part alone), 0.04 eV for Hf (2%; 3 molecules; 0.25 eV in the final-state part alone) and 0.03 eV for O (2%; 8 molecules; 0.05 eV in the final-state part alone). In tests on a few insulators and semiconductors, a line moved by 0.03 eV on average and 0.16 at most with the holes twice as far apart, at the same coverage (21 holes, in PBEsol); by 0.03 eV on average and 0.10 at most with a thicker slab (9 holes, in PBEsol); by 0.01 eV on average and 0.08 at most with a finer k-mesh (15 holes, in PBEsol); by 0.03 eV on average and 0.13 at most with a cutoff of 600 eV and exact projectors (9 holes, in r²SCAN). Between our thin slabs of one compound, the distance of the substrate's own lines from each other varies by up to about 0.4 eV (0.7 in SrTiO₃). No shift of a surface species from a free molecule was checked against measurements, and such a one also has the error of the face's vacuum level. The lines are for this coverage, and include the field of the species in the other cells. In three PBEsol tests outside metals, a quarter of the coverage moved a line by 0.14 to 0.37 eV, or 14 to 27% of the species' change to the vacuum level. A line also depends on its structure: bonds 0.02 Å shorter moved one molecule's Hf 4f by 0.22 eV.", "substrate": {"about": "Its own lines are of a hole on one atom near the clean slab's middle, which is only 5 Å under its outermost atoms, moved by their initial-state shifts to the mean of that element's atoms there.", "binding_energy_eV": {"Hf 4f7/2": {"r²SCAN": 21.33, "HSE06": 21.31, "PBEsol": 20.97}, "O 1s": {"r²SCAN": 535.2, "HSE06": 535.2, "PBEsol": 535.35}}, "standard_deviation_of_those_atoms'_levels_in_r²SCAN_eV": {"Hf": 0.05, "O": 0.21}, "electronic_permittivity_in_the_slab's_middle_in_r²SCAN": 4.5, "change_of_the_vacuum_level_from_the_clean_face's_in_r²SCAN_eV": -0.32}, "lines": [{"line": "N 1s", "atom": "N1", "which_is": "N in NH, bonded to H, and to O and 2 Hf of the surface", "atoms_like_it_with_itself": 1, "bond_lengths_ang": {"H": [1.02], "surface O": [1.48], "surface Hf": [2.16, 2.31]}, "height_over_the_clean_face's_outermost_heavy_atom_ang": -0.3, "binding_energy_eV": {"r²SCAN": 404.44, "HSE06": 404.55, "PBEsol": 404.53}, "shifts": [{"from": "free NH3's N bonded to 3 H", "eV": {"r²SCAN": -1.08, "HSE06": -0.97, "PBEsol": -0.99}, "initial-state_part_in_r²SCAN_eV": 2.05, "final-state_part_in_r²SCAN_eV": -3.13}], "in_r²SCAN": {"bader_charge_without_and_with_the_hole_e": [-0.78, -0.77], "species'_gain_of_bader_electrons_with_the_hole": 0.72, "correction_for_the_hole's_images_already_included_eV": 2.35}}, {"line": "Hf 4f7/2", "atom": "Hf2", "which_is": "surface Hf bonded to 7 O, and to N of the species", "atoms_like_it_with_itself": 1, "bond_lengths_ang": {"O": "2.06 to 2.48", "species N": [2.31]}, "height_over_the_clean_face's_outermost_heavy_atom_ang": -1.8, "binding_energy_eV": {"r²SCAN": 21.44, "HSE06": 21.43, "PBEsol": 21.07}, "shifts": [{"from": "the substrate's own line", "eV": {"r²SCAN": 0.11, "HSE06": 0.13, "PBEsol": 0.1}, "initial-state_part_in_r²SCAN_eV": 0.01, "final-state_part_in_r²SCAN_eV": 0.1}], "in_r²SCAN": {"bader_charge_without_and_with_the_hole_e": [2.64, 2.76], "correction_for_the_hole's_images_already_included_eV": 2.26}}, {"line": "O 1s", "atom": "O3", "which_is": "surface O bonded to 3 Hf, and to N of the species", "atoms_like_it_with_itself": 1, "bond_lengths_ang": {"Hf": [2.23, 2.24, 2.36], "species N": [1.48]}, "height_over_the_clean_face's_outermost_heavy_atom_ang": -1.2, "binding_energy_eV": {"r²SCAN": 537.15, "HSE06": 537.14, "PBEsol": 537.3}, "shifts": [{"from": "the substrate's own line", "eV": {"r²SCAN": 1.95, "HSE06": 1.95, "PBEsol": 1.95}, "initial-state_part_in_r²SCAN_eV": 1.61, "final-state_part_in_r²SCAN_eV": 0.34}], "in_r²SCAN": {"bader_charge_without_and_with_the_hole_e": [-0.95, -0.57], "correction_for_the_hole's_images_already_included_eV": 2.31}}, {"line": "Hf 4f7/2", "atom": "Hf4", "which_is": "surface Hf bonded to 6 O, and to N of the species", "atoms_like_it_with_itself": 1, "bond_lengths_ang": {"O": [2.0, 2.04, 2.12, 2.14, 2.21, 2.36], "species N": [2.16]}, "height_over_the_clean_face's_outermost_heavy_atom_ang": -1.7, "binding_energy_eV": {"r²SCAN": 21.23, "HSE06": 21.22, "PBEsol": 20.88}, "shifts": [{"from": "the substrate's own line", "eV": {"r²SCAN": -0.1, "HSE06": -0.09, "PBEsol": -0.09}, "initial-state_part_in_r²SCAN_eV": -0.25, "final-state_part_in_r²SCAN_eV": 0.15}], "in_r²SCAN": {"bader_charge_without_and_with_the_hole_e": [2.62, 2.75], "correction_for_the_hole's_images_already_included_eV": 2.24}}], "agreement_of_the_functionals": {"shifts_whose_sign_they_agree_on": 2, "shifts_whose_sign_they_disagree_on": 0, "other_shifts_within_0.1_eV_of_zero_in_one_or_more": 2, "their_mean_span": "0.04 eV, or 5% of the shifts' mean size"}, "clean_face's_top_atoms'_binding_energies_in_r²SCAN_eV": ["O bonded to H and Hf, 0.0 Å deep: 535.96", "Hf bonded to 7 O, 1.9 Å deep: 21.28", "Hf bonded to 7 O, 2.2 Å deep: 21.59", "O bonded to H and 2 Hf, 0.6 Å deep: 536.22", "O bonded to 3 Hf, 1.3 Å deep: 534.75", "O bonded to 3 Hf, 1.2 Å deep: 535.15", "Hf bonded to 6 O, 1.9 Å deep: 21.52", "O bonded to 4 Hf, 2.8 Å deep: 535.51", "O bonded to 3 Hf, 2.0 Å deep: 534.75", "O bonded to 3 Hf, 1.7 Å deep: 535.11", "O bonded to 3 Hf, 3.2 Å deep: 535.19"], "structure": {"about": "In Å, with z along the outward normal. The atoms with lines are numbered, and the rest of the species and the slab's nearest atoms follow.", "cell_ang": [[11.87, 0.0, 0.0], [-4.945, 11.033, 0.0], [0.0, 0.0, 22.0]], "atoms": ["N1 0.00 0.00 0.00", "Hf2 -1.70 -0.65 -1.42", "O3 0.42 -1.13 -0.86", "Hf4 1.35 0.98 -1.36", "H 0.16 -0.30 0.96", "O 2.60 2.52 -1.66", "O 2.28 -0.14 -2.80", "O -3.67 -1.20 -1.64", "O -2.15 -1.53 0.40", "H -1.56 -1.48 1.15", "O -0.46 0.89 -2.47", "O -2.77 1.17 -1.34", "O 3.03 0.13 -0.33", "O -1.20 -2.60 -2.26", "O 0.27 2.83 -0.87", "Hf 0.85 -3.18 -1.60", "O -2.04 -0.65 -3.88", "H 3.55 0.86 0.10", "O 2.83 -2.54 -1.37", "H -2.80 -2.86 0.12", "Hf 4.04 -0.92 -1.89", "Hf -4.79 0.60 -1.59", "Hf 1.49 4.34 -1.62", "O 1.22 1.49 -4.75", "Hf -1.53 2.74 -1.89", "O 0.88 -3.29 -3.55", "Hf -0.92 -2.47 -4.38", "O -3.30 -3.63 -0.32"]}, "run_times": ["the ground state of a slab in VASP, in PBEsol and then r²SCAN and then HSE06, with its answer to a field (128 atoms): 2,871 s on 16 vCPUs (AMD EPYC).", "a core hole of a slab in VASP, in PBEsol and then r²SCAN and then HSE06, 4 runs (128 atoms): 1,887 to 2,597 s each on 16 vCPUs (AMD EPYC, Intel Xeon)."]}